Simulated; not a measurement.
{"formula": "Y2Ni3Ge4", "space_group": "Cmce", "property": "plasma frequency and Fermi velocity", "method": {"name": "r²SCAN", "program": "The DFT code and BoltzTraP2 26.3.1", "known_error": "In our tests on 28 metals, its plasma frequencies missed the measured ones by 13% in the median and were mostly too high, most of all in the magnets Fe and FeSn, at 1.7 and 2.6 times the measured."}, "notes": ["BoltzTraP2 interpolated the bands from 910 irreducible k-points. The sums over the Fermi surface are at 300 K, without spin–orbit coupling. The plasma frequency is Drude's, unscreened. All electrons are taken to have one mean free path λ, which isn't calculated. Correlations that make electrons heavier are left out."], "values": {"plasma_frequency_eV": 3.19, "rms_fermi_velocity_1e5_m_per_s": 3.52, "resistivity_times_mean_free_path_1e-16_ohm_m2": 18.5, "lowest_plasma_frequency_eV": 3.13, "highest_plasma_frequency_eV": 3.26, "resistivity_times_mean_free_path_along_best_axis_1e-16_ohm_m2": 17.2, "resistivity_times_mean_free_path_along_worst_axis_1e-16_ohm_m2": 19.7}, "structure": {"cell": {"a": 5.541, "b": 14.432, "c": 7.215}, "sites": [["Y", "8f", 0, 0.1109, 0.406], ["Ni", "4a", 0, 0, 0], ["Ni", "8e", 0.25, 0.2755, 0.25], ["Ge", "8e", 0.25, 0.4411, 0.25], ["Ge", "8f", 0, 0.1847, 0.024]], "relaxed_in": "r²SCAN", "starting_structure": "a calculated one from the Alexandria database"}, "ground_state": {"method": "r²SCAN", "program": "dft", "energy_above_hull_meV_per_atom": 103, "magnetic_order": "none"}, "notes_on_the_results": {"notes": ["The plasma frequency is 3.26 eV along a, 3.17 along c and 3.13 along b, with a root mean square of 3.19. On their own k-mesh, these sums have 0.50 states per eV and atom at the Fermi level.", "The resistivity times λ is 17.2 × 10⁻¹⁶ Ω m² along a, 18.7 along b and 19.7 along c, with a harmonic mean of 18.5."]}, "run_times": {"this_property": ["r²SCAN single point with band energies, 8 runs (18 atoms, 160 k-points): from 18 s (bands at 60 k-points) to 2.2 min (bands at 320 k-points) on 16 vCPUs (Intel Xeon), summing to 8.1 min.", "BoltzTraP2, band interpolation and Boltzmann transport, 4 runs (18 atoms, 8 bands): from 3 s (60 irreducible k-points) to 9 s (910 irreducible k-points) on 4 vCPUs (AMD EPYC), summing to 20 s.", "Together these used 2.2 vCPU-hours."]}}